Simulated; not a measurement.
{"formula": "MnPd8Ge2", "space_group": "Cm", "property": "Bader charges", "method": {"name": "r²SCAN, with Bader's analysis of the density", "program": "our DFT code", "known_error": "In our tests on over 100 crystals, our DFT code's and VASP's mean charges of an element differed by 0.01 e in the median, and by about 0.3 e at most, in perchlorates, where our DFT code's match a calculation with all the electrons."}, "notes": ["Sites are numbered by element in the order of the structure's list, and are given only where an element's atoms differ by 0.05 e or more.", "A Bader charge is not an oxidation state: in a salt it's usually smaller, and in an alloy it also counts how the atoms share the space.", "Our own script averages the atoms' charges, and gives any maximum of the density on a bond between two like atoms of a non-metal or metalloid to those atoms.", "Electrons between the atoms, as in an electride, count as an atom's unless the density has a maximum there.", "The remaining notes are on the crystal's structure and ground state.", "r²SCAN can give a metal moments that are too large, or that the real one lacks, and can choose the wrong order."], "caution": "The crystal's structure or ground state is in some doubt; see the notes after the results.", "structure": {"cell": {"a": 6.934, "b": 12.867, "c": 4.653, "beta": 126.01}, "sites": [["Mn", "2a", 0, 0, 0], ["Pd", "2a", 0.3569, 0, 0.6948], ["Pd", "2a", 0.5838, 0, 0.4024], ["Pd", "4b", 0.246, 0.3077, 0.7658], ["Pd", "4b", 0.2593, 0.1719, 0.2526], ["Pd", "4b", 0.4674, 0.3827, 0.4727], ["Ge", "4b", 0.0284, 0.3392, 0.0457]], "relaxed_in": "r²SCAN", "starting_structure": "a calculated one from the Alexandria database"}, "values": {"mean_charges_e": {"Mn": 0.95, "Pd": -0.25, "Ge": 0.53}, "charges_of_unlike_sites_e": {"Pd1": -0.3, "Pd2": -0.28, "Pd3": -0.23, "Pd4": -0.25, "Pd5": -0.24}, "mean_basin_volumes_Å3": {"Mn": 11.6, "Pd": 16.4, "Ge": 12.7}}, "ground_state": {"method": "r²SCAN", "program": "our DFT code", "energy_above_hull_meV_per_atom": 58, "magnetic_order": "antiferromagnetic", "kind_of_order_is_decided_in_this_method": false}, "notes_on_the_results": {"notes": ["The remaining notes are on the crystal's structure and ground state.", "The magnetic order is undecided, since the lowest states are too close to rank with confidence."]}, "run_times": {"this_property": ["Our DFT code, r²SCAN single point with Bader charges (22 atoms, 264 k-points, spin-polarised): 4.3 min on 16 vCPUs (AMD EPYC)."]}}